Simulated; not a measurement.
{"formula": "LiBe2AsH2", "space_group": "P2_1/m", "property": "relaxed structure and formation energy", "method": {"name": "r²SCAN", "program": "dft", "known_error": "On compounds other than oxides and halides in our tests, it missed measured formation enthalpies by 0.06 eV per atom and volumes by 1.6% on average. Its competing phases and elements may have used any of our builds. Put on one zero, their energies agreed within 0.13 meV per atom in nine of ten, but about one magnetic run in fifty ended in another state."}, "notes": ["A learned potential took the relaxation's first steps, and DFT finished it. No distortion of lower symmetry was looked for, except any that an order of spins or orbitals brings, so the crystal may be unstable against one.", "The hull is built from a list of measured and predicted phases of these elements, in the same method. Most of those were relaxed by a learned potential and then loosely by DFT, which in a few left the potential's cell as it was.", "The formation energy leaves out zero-point energy, which matters with so much hydrogen.", "A label such as H1 counts that element's sites, in the structure's order.", "The formation energy is relative to bcc Li, hcp Be, black As (not its usual form) and H₂ molecules.", "Our list of phases has no other structure of this formula, so none was compared.", "The gap in r²SCAN is typically 20 to 30% too narrow, by our tests."], "values": {"formation_energy_eV_per_atom": -0.333, "energy_above_hull_meV_per_atom": 2, "cohesive_energy_eV_per_atom": 3.12, "band_gap_eV": 3.16, "gap_is_direct": false, "least_direct_gap_eV": 3.48, "density_g_per_cm3": 2.25, "volume_Å3_per_atom": 12.51, "magnetic_order": "none", "dimensions_of_bonding": 3, "is_polar": false, "nearest_neighbours_Å": {"Be–H": 1.48, "Li–H": 2.15, "Be–As": 2.26}, "neighbours": {"Li": "2 H at 2.15 Å (79° apart) and 3 As (1 at 2.62 and 2 at 2.67 Å) [distorted LiH₂As₃ trigonal bipyramid]", "Be": "2 H at 1.48 and 1.49 Å (111° apart), 2 Be at 2.16 Å and 2 As at 2.26 and 2.27 Å [BeH₂As₂ tetrahedron, angles 103 to 115°]", "As": "4 Be (2 at 2.26 and 2 at 2.27 Å) and 3 Li (1 at 2.62 and 2 at 2.67 Å)", "H1": "2 Be at 1.49 Å (93° apart) and 1 Li at 2.15 Å", "H2": "2 Be at 1.48 Å (94° apart) and 1 Li at 2.15 Å"}, "shortest_distances_of_other_pairs_Å": {"Li–Be": 2.79, "Li–Li": 3.25}, "lowest_mixture_of_other_formulas": [{"formula": "BeH2", "space_group": "Ibam", "share_of_atoms": 0.5, "formation_energy_eV_per_atom": -0.09, "structure_is_from": "the Materials Project"}, {"formula": "LiBeAs", "space_group": "P4/nmm", "share_of_atoms": 0.5, "formation_energy_eV_per_atom": -0.581, "structure_is_from": "the Materials Project"}], "energy_above_that_mixture_meV_per_atom": 2}, "structure": {"cell": {"a": 5.961, "b": 4.32, "c": 6.445, "beta": 115.27}, "sites": [["Li", "2e", 0.0067, 0.25, 0.314], ["Be", "4f", 0.353, 0.0003, 0.0912], ["As", "2e", 0.2792, 0.25, 0.7583], ["H", "2e", 0.3241, 0.25, 0.2378], ["H", "2e", 0.8303, 0.25, 0.9452]], "relaxed_in": "r²SCAN", "before_relaxation": {"source": "a calculated one from the Alexandria database", "space_group": "P2_1/m", "cell": {"a": 5.967, "b": 4.31, "c": 6.422, "beta": 114.87}, "sites": [["Li", "2e", 0.0064, 0.25, 0.3075], ["Be", "4f", 0.3527, 0.0003, 0.0906], ["As", "2e", 0.2787, 0.25, 0.7546], ["H", "2e", 0.3246, 0.25, 0.2399], ["H", "2e", 0.8318, 0.25, 0.9417]]}}, "notes_on_the_results": {"notes": ["Through its 3 As and 2 H, Li shares edges with 2 Li and 2 Be, and corners with 2 Li (Li–As–Li 108°) and 12 Be. Through its 2 As and 2 H, Be shares edges with 1 Li and 3 Be, and corners with 6 Li and 2 Be (Be–As–Be 93°).", "No moments survive from a start with parallel spins.", "The band gap is indirect, from the zone-boundary point k = (0.5, 0, −0.5) to a point near k = (0.23, 0.35, 0.07). The least direct gap lies at the zone-boundary point k = (0.5, 0, −0.5). Here k is in the reciprocal axes of the conventional cell."]}, "run_times": {"relaxation_and_ground_state": ["The learned potential PET-MAD, first guess at the structure, which DFT may not use (12 atoms): 16 s on 4 vCPUs (AMD EPYC).", "r²SCAN single point (12 atoms, 72 k-points, spin-polarised): 13 s on 4 vCPUs (Intel Xeon).", "r²SCAN relaxation (12 atoms, 72 k-points, 9 steps): 21 s on 4 vCPUs (Intel Xeon).", "r²SCAN relaxation (12 atoms, 294 k-points, 2 steps): 5 s on 16 vCPUs (AMD EPYC).", "r²SCAN single point with band energies (12 atoms, 72 k-points, bands at 130 k-points): 4 s on 16 vCPUs (AMD EPYC).", "r²SCAN single point with band energies, 2 runs (12 atoms, 72 k-points): 8 s (bands at 17 k-points) and 10 s (bands at 65 k-points) on 4 vCPUs.", "Together these used 6.9 vCPU-minutes."]}}